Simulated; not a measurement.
{"formula": "C14H15N3", "space_group": "P-1", "property": "orbital make-up of the electronic states", "method": {"name": "r²SCAN+rVV10, with Löwdin's projections of the states", "program": "our DFT code", "known_error": "In our tests on 61 crystals, our DFT code and VASP agreed within 0.05 eV on a centre and 1 point on a share nine times in ten, but another choice of orbitals often changes a share by 10 to 60% of itself, and typically moves a centre by 0.1 eV, or by 0.3 for an early metal's d and 0.7 for a metal's p."}, "notes": ["Our DFT code projects the states on free atoms' orbitals, made orthogonal by Löwdin's method, and our own script averages over energy, so counts and shares are approximate.", "A shell's centre is the mean energy of the middle 80% of its filled states, over all its element's atoms, and its marks are the means around their 10% and 90% points. Its count includes its share of the bonds, so a formally empty shell has one too.", "Energies are from the valence-band top, and states are counted down to −12 eV. A shell may have gaps between its marks, so its centre is a mean and needn't be a level. Weight in a distant band can pull a mark far out, and the centre too.", "The shares of the highest filled and the lowest empty state are means over any states that are degenerate with them. Those within 0.3 eV can differ, since a flatter band nearby can outweigh that state.", "The rest of the states lies in shells that aren't named, such as most elements' outer s, or in no orbital, as between the atoms."], "caution": "Some of these results are doubtful; see the notes after them.", "structure": {"cell": {"a": 8.031, "b": 9.063, "c": 9.695, "alpha": 63.62, "beta": 65.31, "gamma": 76.9}, "sites": [["C", "2i", 0.001, 0.0972, 0.1749], ["C", "2i", 0.0454, 0.4293, 0.7227], ["C", "2i", 0.0813, 0.6115, 0.6174], ["C", "2i", 0.1569, -0.0002, 0.2061], ["C", "2i", 0.1999, 0.0098, 0.3295], ["C", "2i", 0.2561, 0.9097, 0.1128], ["C", "2i", 0.2612, 0.3978, 0.906], ["C", "2i", 0.2723, 0.2382, 0.6035], ["C", "2i", 0.3149, 0.3111, 0.8018], ["C", "2i", 0.3596, 0.3769, 1.0019], ["C", "2i", 0.4209, 0.8066, 0.1125], ["C", "2i", 0.4127, 0.3318, 0.4351], ["C", "2i", 0.4828, 0.7257, 0.0039], ["C", "2i", 0.479, 0.2127, 0.7911], ["H", "2i", 0.0484, 0.3158, 0.3761], ["H", "2i", -0.0353, 0.3876, 0.6808], ["H", "2i", -0.0375, 0.41, 0.8516], ["H", "2i", 0.1563, 0.6594, 0.6589], ["H", "2i", 0.162, 0.632, 0.4881], ["H", "2i", 0.1417, 0.4819, 0.912], ["H", "2i", 0.1513, 0.221, 0.5893], ["H", "2i", 0.2008, 0.9167, 0.025], ["H", "2i", 0.3132, 0.4433, 0.0819], ["H", "2i", 0.3273, 0.1139, 0.6604], ["H", "2i", 0.3526, 0.4476, 0.3666], ["H", "2i", 0.406, 0.7428, 0.9284], ["H", "2i", 0.4722, 0.8503, 0.2913], ["H", "2i", 0.4719, 0.6384, 0.5518], ["H", "2i", 0.466, 0.2567, 0.362], ["N", "2i", 0.1239, 0.8229, 0.8549], ["N", "2i", 0.2321, 0.0191, 0.4311], ["N", "2i", 0.2097, 0.3202, 0.7178]], "relaxed_in": "r²SCAN+rVV10", "starting_structure": "a measured one from the Crystallography Open Database"}, "values": {"filled_shells": {"C 2p": {"electrons_per_atom": 2.8, "centre_eV": -5.63, "lower_mark_eV": -10.0, "upper_mark_eV": -2.6}, "H 1s": {"electrons_per_atom": 0.7, "centre_eV": -5.98, "lower_mark_eV": -10.7, "upper_mark_eV": -3.5}, "N 2p": {"electrons_per_atom": 3.5, "centre_eV": -4.59, "lower_mark_eV": -8.2, "upper_mark_eV": -1.6}}, "shares_within_0.3_eV_of_the_valence_band_top_percent": {"C 2p": 52, "N 2p": 41, "H 1s": 4, "the rest": 2}, "shares_within_0.3_eV_of_the_conduction_band_bottom_percent": {"C 2p": 80, "N 2p": 18, "the rest": 2}, "shares_of_the_highest_filled_state_percent": {"C 2p": 54, "N 2p": 40, "H 1s": 4, "the rest": 2}, "shares_of_the_lowest_empty_state_percent": {"C 2p": 79, "N 2p": 18, "the rest": 3}}, "ground_state": {"method": "r²SCAN+rVV10", "program": "our DFT code", "energy_above_hull_meV_per_atom": 217, "magnetic_order": "none"}, "notes_on_the_results": {"notes": ["What a shell has below the lowest energy that is counted, as in the 2s bands of N, O and F, is left out, so its count can be short. That limit may run through a band here, so the marks and centres of H 1s may depend on it.", "The remaining notes are on the crystal's structure and ground state.", "Its volume ends 10% smaller and its cell's a ends 8% shorter than in the measured structure from which it began. The calculation leaves out thermal and zero-point expansion.", "In our tests on crystals of molecules, so narrow a gap in r²SCAN+rVV10 was typically 25 to 40% narrower than HSE06's, which may itself be too narrow."]}, "run_times": {"this_property": ["Our DFT code, r²SCAN+rVV10 single point with density of states (64 atoms, 36 k-points, 392-point k-mesh for the density of states): 2.6 min on 16 vCPUs (Intel Xeon)."]}}